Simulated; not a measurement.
{"formula": "ZrTaO4", "space_group": "P2_1/c", "property": "surface energy and work function", "of": {"face": "(1 1 -1)", "termination": "O, with ZrTaO2 at 1.37 Å beneath it as cut"}, "method": {"name": "r²SCAN on a slab", "program": "dft", "known_error": "In our r²SCAN tests on four faces of Fe and Ni, work functions were 0.25 to 1.0 eV too low, and Fe's mean surface energy matched measurement; other magnets' are untested."}, "notes": ["The slab was started in the crystal's magnetic order, and no other was tried at the face.", "The surface stress is rough: in our test on one face of a metal, it went from 0.8 to 1.9 N/m with the mesh and the thickness.", "The cut breaks 4.6 Ta–O (2.04 Å) and 4.6 Zr–O (2.09 Å) bonds per nm², for the two new faces together.", "The slab is bare and stoichiometric. A learned potential (PET-OMat) chose its cut and starting positions, from which r²SCAN relaxed it. A reconstruction may have been missed, and no other thickness was tried.", "The values leave out spin–orbit coupling.", "The remaining notes are on the crystal's structure and ground state.", "Without a U, r²SCAN can turn an insulating oxide or halide with moments into a metal.", "r²SCAN can give a metal moments that are too large, or that the real one lacks, and can choose the wrong order."], "caution": "The crystal's structure or ground state is in some doubt; see the notes after the results.", "structure": {"cell": {"a": 5.774, "b": 4.85, "c": 5.79, "beta": 114.03}, "sites": [["Zr", "2a", 0, 0, 0], ["Ta", "2d", 0.5, 0, 0.5], ["O", "4e", 0.1616, 0.1907, 0.3621], ["O", "4e", 0.3631, 0.7092, 0.6654]], "relaxed_in": "r²SCAN", "starting_structure": "a calculated one from the Alexandria database", "slab": {"atoms": 36, "thickness_A": 10.3, "surface_cell": {"a": 6.3, "b": 7.55, "gamma": 65.2}}}, "values": {"surface_energy_J_per_m2": 0.88, "work_function_eV": 3.58, "tensile_surface_stress_averaged_over_directions_N_per_m": 1.2, "outer_atoms_move_out_from_slab_middle_A": {"O": -0.09}}, "ground_state": {"method": "r²SCAN", "program": "dft", "energy_above_hull_meV_per_atom": 117, "magnetic_order": "ferromagnetic", "kind_of_order_is_decided_in_this_method": false}, "notes_on_the_results": {"notes": ["The remaining notes are on the crystal's structure and ground state.", "The magnetic order is undecided, since the lowest states are too close to rank with confidence."]}, "run_times": {"this_property": ["The learned potential PET-OMat, first guess at the structure, which DFT may not use (12 atoms): 9 s on 4 vCPUs (AMD EPYC).", "The learned potential PET-OMat, screening and relaxations of candidate slabs, 3 runs (at most 96 atoms): from 1.8 min (1 face) to 6.8 min (13 faces) on 16 vCPUs, summing to 11 min.", "r²SCAN relaxation in a fixed cell, 3 runs (spin-polarised, cell with vacuum): from 74 s (24 atoms, 56 k-points, 7 steps) to 3.8 min (36 atoms, 49 k-points, 9 steps) on 16 vCPUs, summing to 6.9 min.", "r²SCAN single point, 6 runs (spin-polarised): from 36 s (12 atoms, 1,400 k-points) to 6.7 min (36 atoms, 72 k-points, cell with vacuum) on 16 vCPUs, summing to 14 min.", "r²SCAN single point with band energies (36 atoms, 100 k-points, bands at 38 k-points, spin-polarised, cell with vacuum): 2.6 min on 16 vCPUs (AMD EPYC).", "Together these used 9.0 vCPU-hours.", "These runs were for 3 cuts of its faces together."]}}